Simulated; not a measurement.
{"formula": "CsNpV2O8", "space_group": "C2/m", "property": "band gap", "method": {"name": "HSE06, without phonons or spin–orbit coupling", "program": "dft", "known_error": "We have no test on such magnets, and in our tests on four magnetic dioxides of actinides HSE06 missed the measured gap by 0.3 eV on average."}, "notes": ["Spin–orbit coupling, which is left out, splits a partly filled f shell, and may change this gap markedly.", "Coordinates of k are in the reciprocal axes of the conventional cell.", "The remaining notes are on the crystal's structure and ground state.", "A partly filled 5f shell has several states in r²SCAN, and a calculation can end in one that is up to 0.1 eV per atom above the lowest, with another gap and another ranking of the magnetic orders.", "The ground state's moments on neptunium are the spins alone, without the orbital moments that spin–orbit coupling brings. The real moments on neptunium, and their order, may be quite different, or they may vanish.", "r²SCAN puts the filled 5f levels of neptunium too high and the empty ones too low, so the real gap may be much wider than r²SCAN's, as it was by 1.5 to 2 eV in our tests of three dioxides.", "r²SCAN can choose the wrong magnetic order, or give one to a crystal that really has none."], "caution": "The crystal's structure or ground state is in some doubt; see the notes after the results.", "values": {"band_gap_eV": 2.6, "gap_type": "direct", "valence_top_at": "Γ", "conduction_bottom_at": "Γ", "least_direct_gap_eV": 2.6, "band_gap_with_spin_orbit_eV": null}, "structure": {"cell": {"a": 10.079, "b": 5.777, "c": 8.281, "beta": 89.17}, "sites": [["Cs", "2a", 0, 0, 0], ["Np", "2c", 0, 0, 0.5], ["V", "4i", 0.3328, 0, 0.723], ["O", "4i", 0.1717, 0, 0.6575], ["O", "4i", 0.3327, 0, 0.9176], ["O", "8j", 0.0836, 0.2508, 0.3469]], "relaxed_in": "r²SCAN", "starting_structure": "a calculated one from the Alexandria database"}, "ground_state": {"method": "r²SCAN", "program": "dft", "energy_above_hull_meV_per_atom": 10, "band_gap_eV": 0.8, "band_gap_with_spin_orbit_eV": 0.72, "magnetic_order": "ferromagnetic", "kind_of_order_is_decided_in_this_method": false}, "notes_on_the_results": {"notes": ["Both edges belong to the majority spin.", "The conduction bands are as low at the zone-boundary point k = (0, 0, 0.5), to within 0.01 eV.", "HSE06 with spin–orbit coupling isn't set up here for magnets. The change that the coupling makes in r²SCAN would leave a gap of 2.51 eV, but what it does to this partly filled shell there needn't hold in HSE06.", "The remaining notes are on the crystal's structure and ground state.", "The crystal's relaxation moved far from the starting structure.", "The magnetic order is undecided, since the lowest states are too close to rank with confidence.", "A run with spin–orbit coupling can settle in several states, so it was started both afresh and from the saved density of a run without the coupling. The start from the density gives the values with the coupling, since it ended 23 meV per Np atom below the fresh start, which had a gap of 0.73 eV. These starts can't rule out a still lower state. Each run that read the density was on the DFT code, and its time includes a repeat of the run that saved it."]}, "run_times": {"this_property": ["HSE06 single point with band energies, 2 runs (12 atoms, 36 k-points, bands at 3 k-points, spin-polarised): 3.8 to 5.9 min each on 16 vCPUs (Intel Xeon).", "PBEsol+U single point, 2 runs (12 atoms, 16 k-points, spin-polarised): 18 to 21 s each on 4 vCPUs (Intel Xeon).", "PBEsol+U search for the lowest filling of the orbitals (12 atoms, 16 k-points, spin-polarised, light settings): 1.9 min on 4 vCPUs (Intel Xeon).", "Together these used 2.8 vCPU-hours."]}}